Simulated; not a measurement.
{"formula": "MoSi", "space_group": "Pnma", "property": "plasma frequency and Fermi velocity", "method": {"name": "r²SCAN", "program": "The DFT code and BoltzTraP2 26.3.1", "known_error": "In our tests on 28 metals, its plasma frequencies missed the measured ones by 13% in the median and were mostly too high, most of all in the magnets Fe and FeSn, at 1.7 and 2.6 times the measured."}, "notes": ["BoltzTraP2 interpolated the bands from 2040 irreducible k-points. The sums over the Fermi surface are at 300 K, without spin–orbit coupling. The plasma frequency is Drude's, unscreened. All electrons are taken to have one mean free path λ, which isn't calculated. Correlations that make electrons heavier are left out."], "caution": "Some of these results are doubtful; see the notes after them.", "values": {"plasma_frequency_eV": 1.49, "rms_fermi_velocity_1e5_m_per_s": 3.38, "resistivity_times_mean_free_path_1e-16_ohm_m2": 83.1, "lowest_plasma_frequency_eV": 1.05, "highest_plasma_frequency_eV": 1.78, "resistivity_times_mean_free_path_along_best_axis_1e-16_ohm_m2": 58.6, "resistivity_times_mean_free_path_along_worst_axis_1e-16_ohm_m2": 140}, "structure": {"cell": {"a": 5.732, "b": 4.14, "c": 4.716}, "sites": [["Mo", "4c", 0.1788, 0.25, 0.1496], ["Si", "4c", 0.0485, 0.25, 0.6583]], "relaxed_in": "r²SCAN", "starting_structure": "a calculated one from the Alexandria database"}, "ground_state": {"method": "r²SCAN", "program": "dft", "energy_above_hull_meV_per_atom": 86, "magnetic_order": "none"}, "notes_on_the_results": {"notes": ["The plasma frequency is 1.78 eV along b, 1.53 along c and 1.05 along a, with a root mean square of 1.49. On their own k-mesh, these sums have 0.10 states per eV and atom at the Fermi level.", "The resistivity times λ is 58.6 × 10⁻¹⁶ Ω m² along b, 84.2 along c and 140 along a, with a harmonic mean of 83.1.", "In this method it has few carriers, whose number rests on a slight overlap of the bands, so these figures are only rough.", "The remaining notes are on the crystal's structure and ground state.", "Another structure of this formula, one from Alexandria in space group P4/nmm, lies 29 meV per atom below the crystal."]}, "run_times": {"this_property": ["r²SCAN single point with band energies (8 atoms, 420 k-points, bands at 128 k-points): 10 s on 4 vCPUs (AMD EPYC).", "r²SCAN single point with band energies, 6 runs (8 atoms, 420 k-points): from 7 s (bands at 320 k-points) to 18 s (bands at 2,040 k-points) on 16 vCPUs (AMD EPYC), summing to 56 s.", "BoltzTraP2, band interpolation and Boltzmann transport, 4 runs (8 atoms, 6 bands): from 3 s (128 irreducible k-points) to 20 s (2,040 irreducible k-points) on 4 vCPUs (Intel Xeon), summing to 30 s.", "Together these used 18 vCPU-minutes."]}}